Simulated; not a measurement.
{"series": "Exchange of hydroxide, oxide or water for C₂H₄O₂, to give M(III) with 1 × acetate, at a net charge of −1", "what_changes": "the element M", "about": "These values are gathered from the members' own records, and the series may have further members that aren't given here. A pair of members is compared in the methods that have both. The methods disagree on it if two put it in opposite orders, each by more than any stated margin, and it's otherwise too close to tell if one is within that margin. Signs are counted likewise. A percentage is null where the mean size is within the margin. Agreement between methods doesn't show that they're right.", "quantities": [{"quantity": "log₁₀ K of exchange, with 12 outer waters", "methods_and_checks": ["Single points in def2-TZVPD and SMD water, with any CCSD(T) in a local approximation (DLPNO) and near its basis limit, on B3LYP-D4's structures and vibrations of the lowest forms that a learned potential proposed, at 25 °C. Any CCSD(T) has ωB97M-V's outer waters. All methods share their arrangements, which scatter by about 6 kJ/mol a solute, so small differences between members may be chance. We found too few measured constants of this sort to check it. As a rough guide, this is the check of our binding constants. Against 553 binding constants that were measured, or follow from measured constants, ωB97M-V's values with 12 outer waters were 2.5 powers of ten off on average (50% of their mean size), with a mean error of +1.8."], "members": [{"member": "B", "note": "[B(OH)₄]⁻ + C₂H₄O₂ ⇌ [B(C₂H₃O₂)(OH)₃]⁻ + H₂O.", "ωB97M-V": 2.1, "PBE0-D3(BJ)": 0.7, "r²SCAN-D4": 1.0, "CCSD(T)": 2.3}, {"member": "Sb", "note": "[Sb(OH)₄]⁻ + C₂H₄O₂ ⇌ [Sb(C₂H₃O₂)(OH)₃]⁻ + H₂O.", "ωB97M-V": 7.7, "PBE0-D3(BJ)": 6.0, "r²SCAN-D4": 6.2, "CCSD(T)": 8.4}], "agreement": {"margin": 0.5, "all methods": {"on_each_member's_sign": {"agree": 2, "disagree": 0}, "on_each_pair's_order": {"agree": 1, "disagree": 0}}, "PBE0-D3(BJ) against ωB97M-V": {"on_each_member's_sign": {"agree": 2, "disagree": 0}, "on_each_pair's_order": {"agree": 1, "disagree": 0}, "mean_difference": -1.55, "mean_absolute_difference_as_percent_of_the_mean_size": 31.6, "mean_absolute_difference_in_changes_between_members_as_percent_of_their_mean_size": 5.4}, "r²SCAN-D4 against ωB97M-V": {"on_each_member's_sign": {"agree": 2, "disagree": 0}, "on_each_pair's_order": {"agree": 1, "disagree": 0}, "mean_difference": -1.3, "mean_absolute_difference_as_percent_of_the_mean_size": 26.5, "mean_absolute_difference_in_changes_between_members_as_percent_of_their_mean_size": 7.1}, "CCSD(T) against ωB97M-V": {"on_each_member's_sign": {"agree": 2, "disagree": 0}, "on_each_pair's_order": {"agree": 1, "disagree": 0}, "mean_difference": 0.45, "mean_absolute_difference_as_percent_of_the_mean_size": 9.2, "mean_absolute_difference_in_changes_between_members_as_percent_of_their_mean_size": 8.9}}}, {"quantity": "log₁₀ K of exchange, with no outer waters", "methods_and_checks": ["Single points in def2-TZVPD and SMD water, with any CCSD(T) in a local approximation (DLPNO) and near its basis limit, on B3LYP-D4's structures and vibrations of the lowest forms that a learned potential proposed, at 25 °C. Each species' form was chosen by ωB97M-V, allowing for outer waters, and so needn't be its lowest without them, or in another method. We found too few measured constants of this sort to check it. As a rough guide, this is the check of our binding constants. Against 553 binding constants that were measured, or follow from measured constants, ωB97M-V's values with no outer waters were 9.3 powers of ten off on average (185% of their mean size), with a mean error of +9.3."], "members": [{"member": "B", "note": "[B(OH)₄]⁻ + C₂H₄O₂ ⇌ [B(C₂H₃O₂)(OH)₃]⁻ + H₂O.", "ωB97M-V": 3.2, "PBE0-D3(BJ)": 2.9, "r²SCAN-D4": 3.3, "LC-ωPBE-D3(BJ)": 3.0, "CCSD(T)": 3.4}, {"member": "Sb", "note": "[Sb(OH)₄]⁻ + C₂H₄O₂ ⇌ [Sb(C₂H₃O₂)(OH)₃]⁻ + H₂O.", "ωB97M-V": 7.6, "PBE0-D3(BJ)": 8.2, "r²SCAN-D4": 7.8, "LC-ωPBE-D3(BJ)": 8.0, "CCSD(T)": 8.4}], "agreement": {"margin": 0.5, "all methods": {"on_each_member's_sign": {"agree": 2, "disagree": 0}, "on_each_pair's_order": {"agree": 1, "disagree": 0}}, "PBE0-D3(BJ) against ωB97M-V": {"on_each_member's_sign": {"agree": 2, "disagree": 0}, "on_each_pair's_order": {"agree": 1, "disagree": 0}, "mean_difference": 0.15, "mean_absolute_difference_as_percent_of_the_mean_size": 8.3, "mean_absolute_difference_in_changes_between_members_as_percent_of_their_mean_size": 20.5}, "r²SCAN-D4 against ωB97M-V": {"on_each_member's_sign": {"agree": 2, "disagree": 0}, "on_each_pair's_order": {"agree": 1, "disagree": 0}, "mean_difference": 0.15, "mean_absolute_difference_as_percent_of_the_mean_size": 2.8, "mean_absolute_difference_in_changes_between_members_as_percent_of_their_mean_size": 2.3}, "LC-ωPBE-D3(BJ) against ωB97M-V": {"on_each_member's_sign": {"agree": 2, "disagree": 0}, "on_each_pair's_order": {"agree": 1, "disagree": 0}, "mean_difference": 0.1, "mean_absolute_difference_as_percent_of_the_mean_size": 5.6, "mean_absolute_difference_in_changes_between_members_as_percent_of_their_mean_size": 13.6}, "CCSD(T) against ωB97M-V": {"on_each_member's_sign": {"agree": 2, "disagree": 0}, "on_each_pair's_order": {"agree": 1, "disagree": 0}, "mean_difference": 0.5, "mean_absolute_difference_as_percent_of_the_mean_size": 9.3, "mean_absolute_difference_in_changes_between_members_as_percent_of_their_mean_size": 13.6}}}, {"quantity": "the product's shortest bond from the centre to that ligand, in Å", "methods_and_checks": ["B3LYP-D4 in C-PCM water, with no outer waters. Each species' form was chosen by ωB97M-V, allowing for outer waters, and so needn't be its lowest without them, or in another method."], "members": [{"member": "B", "note": "In [B(C₂H₃O₂)(OH)₃]⁻.", "B3LYP-D4": 1.585}, {"member": "Sb", "note": "In [Sb(C₂H₃O₂)(OH)₃]⁻.", "B3LYP-D4": 2.551}]}]}